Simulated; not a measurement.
{"molecule": "IrO", "what": "The cross section and rate for the ionisation of iridium monoxide by electrons, with its polarisability, in the gas", "formula": "IrO", "about": "Each species is calculated as one molecule in vacuum, in its lowest form found. Molecules are chosen to fill series, and some have never been made.", "series": ["The ions of MO, in the gas", "The ions of IrOₙ, in the gas", "The ions of Ir(O)Hₙ, in the gas", "The ions of IrOFₙ, in the gas", "The ions of IrOClₙ, in the gas", "The ions of IrOBrₙ, in the gas", "The ions of IrOIₙ, in the gas", "The ions of IrO(OH)ₙ, in the gas"], "method": {"structure": "The lowest form found of the neutral, a quartet, from starts that the learned potential OrbMol-v2 proposed. It was relaxed in ωB97X-D3(BJ), in PySCF.", "cross_section": "The binary-encounter-Bethe (BEB) model of Kim and Rudd (Phys. Rev. A 50, 3954), a formula with no fitted constant, on the binding and kinetic energies of Hartree–Fock orbitals from PySCF 2.15.1. Those are in def2-TZVP. The level with the largest share (100%) of the orbital that ωB97X-D3(BJ)'s ion lacks is moved to ωB97M-V's vertical ionisation energy, as is any that lies above that, and the others keep Hartree–Fock's energies, which are often too deep. The rates depend strongly on those levels, so they're rougher than the peak. It's the total over all the ions that a collision gives, but leaves out excitation followed by autoionisation. Orbitals of like energies are listed together. Atoms beyond Ne have that basis uncontracted, and SBKJC core potentials, after Huo and Kim (Chem. Phys. Lett. 319, 576). Ionisation from those cores is left out.", "on_G₀W₀'s_levels": "The same sum, on ωB97X-D3(BJ)'s orbitals in that basis, with their binding energies from PySCF's G₀W₀ (density-fitted, by analytic continuation), and with no level moved. Each estimates a band of the photoelectron spectrum, without spin–orbit coupling, though beyond about 20 eV a real band often breaks up into satellites. Levels that DFT puts deeper than 40 eV only keep DFT's energies, and are marked so. A level's make-up is Löwdin's, in the free atoms' orbitals. Each spin has levels of its own, which only roughly stand for the ion's multiplets.", "dipole_and_polarisability": "ωB97M-V without its VV10 term, in PySCF, with all electrons in x2c-TZVPPall and diffuse functions. The polarisability is the electronic part alone, from the dipole in small static fields."}, "checks_against_measurements": ["On 1 measured peak cross section of a transition metal's compound, BEB on Hartree–Fock's levels is off by 0.30 Å² (2.0%), but that is too few to judge. BEB on G₀W₀'s levels is off by 9.7%.", "The rates, and the cross sections away from the peak, aren't checked.", "On 23 measured first photoelectron bands of transition metals' compounds (mostly closed shells), G₀W₀ is off by a mean of 0.25 eV (2.6%) and at most 0.7 eV, which passes the limit of 5% that was set beforehand. Their deeper levels aren't checked.", "On 16 measured polarisabilities (of hydrides, halides, three metallocenes and OsO4), ωB97M-V is off by a mean of 0.31 Å³ (3.6%), which passes the limit of 6% that was set beforehand, as do its trends. It had no case like this one, so this counts as unchecked."], "doubts": ["Some of these results are doubtful; see the notes after them."], "vertical_ionisation_energy_eV": {"ωB97M-V": 9.37, "PBE0-D3(BJ)": 9.28, "r²SCAN-D4": 9.15, "B2GP-PLYP-D3(BJ)": 9.45, "CCSD(T)": 9.28}, "Hartree–Fock_orbitals_[binding_eV,kinetic_eV,electrons]": [[9.6, 25.5, 1], [10.3, 58.8, 2, "moved to the ionisation energy"], [11.5, 67.9, 2], [12.1, 49.9, 2], [12.2, 58.5, 2], [14.8, 64.8, 1], [15.7, 65.3, 1], [17.1, 58.8, 2], [32.3, 79.3, 1], [35.1, 83.5, 1], [65.6, 60.4, 3], [68.4, 59.8, 2], [70.6, 59.7, 1], [113.3, 45.8, 1], [116.1, 45.5, 1], [559.8, 794.7, 2]], "BEB_cross_section_Å²": {"10 eV": 0.0988, "12 eV": 0.514, "15 eV": 1.57, "20 eV": 3.22, "30 eV": 5.37, "50 eV": 7.05, "70 eV": 7.43, "100 eV": 7.33, "200 eV": 6.04, "500 eV": 3.68, "1000 eV": 2.27}, "its_peak": {"eV": 78, "Å²": 7.46}, "BEB_rate_coefficient_for_Maxwellian_electrons_m³_per_s": {"kT = 2 eV": {"value": 2.8e-16, "with_the_methods'_highest_and_lowest_ionisation_energies": [2.7e-16, 3e-16]}, "kT = 3 eV": {"value": 2e-15, "with_the_methods'_highest_and_lowest_ionisation_energies": [2e-15, 2.1e-15]}, "kT = 5 eV": {"value": 1.2e-14, "with_the_methods'_highest_and_lowest_ionisation_energies": [1.2e-14, 1.2e-14]}, "kT = 10 eV": {"value": 5.6e-14, "with_the_methods'_highest_and_lowest_ionisation_energies": [5.6e-14, 5.7e-14]}}, "on_G₀W₀'s_levels": {"G₀W₀_levels_[binding_eV,kinetic_eV,electrons,make-up]": [[8.6, 57.0, 2, "100% Ir 5d"], [9.3, 66.7, 2, "57% Ir 5d, 40% O 2p"], [9.5, 28.1, 1, "68% Ir 6s, 23% Ir 5d"], [10.1, 57.1, 2, "100% Ir 5d"], [12.4, 54.1, 2, "62% O 2p, 37% Ir 5d"], [13.7, 66.2, 1, "65% O 2p, 24% Ir 5d"], [14.3, 58.0, 2, "59% O 2p, 41% Ir 5d"], [14.7, 67.4, 1, "62% O 2p, 29% Ir 5d"], [27.9, 81.6, 1, "83% O 2s"], [29.5, 84.0, 1, "85% O 2s"], [59.4, 60.7, 4, "100% Ir 5p", "DFT's"], [60.2, 60.0, 1, "97% Ir 5p", "DFT's"], [62.1, 60.1, 1, "98% Ir 5p", "DFT's"], [103.1, 46.7, 2, "99% Ir 5s", "DFT's"], [523.8, 793.9, 2, "100% O 1s", "DFT's"]], "BEB_cross_section_Å²": {"10 eV": 0.281, "12 eV": 1.08, "15 eV": 2.37, "20 eV": 4.34, "30 eV": 6.69, "50 eV": 8.46, "70 eV": 8.82, "100 eV": 8.62, "200 eV": 7.0, "500 eV": 4.23, "1000 eV": 2.59}, "its_peak": {"eV": 74, "Å²": 8.83}, "BEB_rate_coefficient_for_Maxwellian_electrons_m³_per_s": {"kT = 2 eV": 5e-16, "kT = 3 eV": 3.2e-15, "kT = 5 eV": 1.7e-14, "kT = 10 eV": 7.3e-14}, "agreement": "Its first level, at 8.63 eV, is 7% below ωB97M-V's vertical ionisation energy without its spin–orbit shift. Its peak is 18% above that on Hartree–Fock's levels, and its rate at kT = 3 eV is 59% above theirs."}, "in_ωB97M-V": {"dipole_moment_D": 3.24, "mean_polarisability_Å³": 6.28}, "atoms_in_ωB97X-D3(BJ)_Å": "Ir 0.000 0.000 0.000; O -1.117 -1.218 -0.344", "notes_on_the_results": {"doubts": ["The methods disagree on the spin of IrO: the doublet is lower in r²SCAN-D4, by up to 0.04 eV. The relaxed IrO is taken as the quartet in every method."]}, "run_times": ["ωB97X-D3(BJ) relaxations of a neutral species, with its vibrations, and its single points in four functionals and with spin–orbit coupling, and its ions at that structure, its Hartree–Fock orbitals and its dipole in small fields, in PySCF (2 atoms): 415 s on 4 vCPUs (AMD EPYC).", "ωB97X-D3(BJ) single points of a neutral and its cation, with the neutral's Hartree–Fock orbitals and G0W0 levels, in PySCF (2 atoms): 8 s on 4 vCPUs (AMD EPYC)."]}